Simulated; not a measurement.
{"formula": "MnFe2O4", "space_group": "Fd-3m", "property": "the band gap in LAK, TASK, mTASK or HLE17, semilocal stand-ins for a hybrid", "method": {"name": "a meta-GGA made for gaps, starting from the crystal as relaxed in r²SCAN+U (U = 1.7 eV on Mn and 2.5 eV on Fe)", "program": "VASP 6.6.1", "settings": {"functional": "TASK"}, "run_in": "TASK", "in_general": "Each meta-GGA is self-consistent on the ground state's structure and magnetic order, without spin–orbit coupling. In our tests against measured gaps, mean errors for s–p semiconductors and wide-gap insulators were: TASK +0.1 and −0.5 eV, mTASK +0.4 and +0.5, LAK −0.2 and −2.4, HLE17 −0.3 and −1.7, and r²SCAN −0.6 and −2.5. All were low for oxides with empty d shells, and TASK averaged −0.7 in oxides and fluorides. VASP gives the levels, and our own scripts find the band edges. Any check in GPAW calls Libxc through a wrapper of our own for LAK and HLE17, and makes some of its PAW files afresh.", "caveats": ["It is calculated as a normal spinel, with all the Mn on the tetrahedral sites. Real samples are partly inverted."]}, "structure": {"origin_choice": 2, "cell": {"a": 8.532}, "sites": [["Mn", "8a", 0.125, 0.125, 0.125], ["Fe", "16d", 0.5, 0.5, 0.5], ["O", "32e", 0.2613, 0.2613, 0.2613]], "relaxed_in": "r²SCAN+U (U = 1.7 eV on Mn and 2.5 eV on Fe)", "starting_structure": "a measured one from the Crystallography Open Database"}, "values": {"band_gap_in_TASK_in_eV": 0.73, "excess_of_the_least_direct_gap_over_the_band_gap_in_TASK_in_eV": 0}, "notes_on_the_results": {"notes": ["Band gap in TASK, by VASP, on the structure and in the magnetic order that r²SCAN+U gave: 0.73 eV, direct, at Γ. Both edges belong to the minority spin.", "Band gap in r²SCAN+U itself, by our DFT code in the ground state: 1.03 eV, direct, at Γ.", "Moments within atomic spheres in TASK: Mn 3.97 μB (r²SCAN+U has 3.93), Fe 4.03 μB (r²SCAN+U has 3.99), O 0.27 μB (r²SCAN+U has 0.26)."]}, "run_times": {"this_calculation": ["VASP, TASK ground state and band-edge search, including its r²SCAN start (14 atoms, 4×4×4 k-mesh, spin-polarised): 13 min on 16 vCPUs (AMD EPYC)."]}}